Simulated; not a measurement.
{"material": "PbSnO₃/SrZrO₃ on PbSnO₃(001)", "family": "junctions of perovskite oxides", "design": {"substrate": "PbSnO3", "face": "001", "first": "PbSnO3", "second": "SrZrO3"}, "junction": "PbSnO₃/SrZrO₃ on PbSnO₃(001)", "structure": "perovskite", "substrate": "PbSnO₃", "face": "(001)", "method": {"program": "dft", "version": "0.2.0 for most permittivities and relaxations of superlattices", "settings": "PAW at 520 eV. Each layer is relaxed in r²SCAN as a strained bulk crystal. Its band edges are those of a dielectric-dependent hybrid, which is PBE0 with its share of exact exchange set once to the inverse of the layer's electronic permittivity in r²SCAN. r²SCAN adds the shifts from a finer k-mesh and from spin–orbit coupling. The potentials at the atoms of an r²SCAN superlattice line up the two layers, whose middles are held while the interfaces relax, and the barriers are the mean of its two interfaces'."}, "check_against_measurements": {"summary": "The barrier for holes was compared with five measured junctions (Schafranek et al., 2011; Treske et al., 2015; Baniecki et al., 2017; Kim et al., 2019; Hoffmann et al., 2026), which are too few for a verdict. Two of the five are photoemission values that their authors think 0.3 and 0.4 eV too small, and two more junctions were left out since laboratories disagree. Its mean error was 0.58 eV in a value, more than the measured values' mean size of 0.34 eV, and 0.43 eV in a change between two junctions, which beats predicting no change (0.73 eV) only through one of the five. Two barriers calculated as 1.1 eV were measured as 0.16 and 0.30 eV, and one calculated as −0.54 eV as 0.15 eV. HSE06, which hadn't been chosen beforehand, did better on the same five, with 0.37 eV in a value and 0.16 eV in a change. The barrier for electrons did worse than predicting no change, with a mean error of 1.2 eV on six junctions, whose values were derived from valence offsets and gaps, or from tunnelling fits that their authors call underestimates (Kim et al., 2017 and 2019; Cho et al., 2021). Alloys and the gaps are unchecked.", "properties": {"barrier for holes": {"bar": "missed, with too few cases, an error in a change of 0.43 eV, against a bar of 0.35 and 0.73 for predicting no change, and an error in a value of 0.58 eV, against a bar of 0.17", "least_change_taken_as_resolved": "0.75 eV"}}, "failed": {"barrier for electrons": "an error in a change of 0.83 eV, against a bar of 0.13 and 0.27 for predicting no change"}}, "warnings": "An alloy is one small ordered cell, the interfaces are undoped, and the atoms don't vibrate. Whether a layer could be grown, or would relax its strain, separate or take another structure, is untested. Each bulk layer keeps a centre of inversion, so a ferroelectric is calculated unpolarised. The superlattice's free planes can polarise. In five junctions with a titanate, barring their moves in the plane changed the r²SCAN line-up by up to 0.05 eV. Relaxed in the DFT code's r²SCAN, eleven alloys' lattice constants lay from 0.1% below to 0.8% above the interpolated ones, so an alloy's strains can be out by that much. Two B cations in equal amounts are in rock-salt order, whose gap may be far from a random alloy's. The layers share an AO plane at one interface and a BO₂ plane at the other, and the barriers are the mean of the two. Those planes leave no charge even where the cations' valences differ, so any electron gas is left out.", "definitions": "The barrier for electrons is the second layer's conduction edge less the first's, and that for holes is the first's valence edge less the second's. Of the four methods, the last is the result, and the only one that the check against measurements speaks of. The substrate only sets the lattice in the plane. Strain is positive under tension, against a lattice that in an alloy is interpolated linearly between calculated ones.", "barriers_from_the_first_layer_into_the_second_eV": {"r²SCAN": {"electrons": 1.501, "holes": 0.588}, "HSE06": {"electrons": 1.655, "holes": 0.766}, "dielectric-dependent hybrid": {"electrons": 1.839, "holes": 1.058}, "that hybrid with spin–orbit coupling": {"electrons": 1.866, "holes": 1.044}}, "calculated_alignment": "straddling (type I)", "layers": [{"material": "PbSnO₃", "is_an_ordered_model_of_an_alloy": false, "strains_along_the_cell_vectors_in_the_plane_percent": [0.0, 0.0], "principal_strains_in_the_plane_percent": [0.0, 0.0], "strain_along_the_growth_percent": -0.24, "mean_bonds_A": {"Sn–O": 2.066}, "mean_B_O_B_angles_degrees": {"in the plane": 160.4, "across the plane": 159.3}, "electronic_permittivity_r2scan": 5.58, "share_of_exact_exchange": 0.179, "orbitals_of_the_edges_r2scan": {"valence": {"O 2p": 0.794, "Pb 6s": 0.194, "Pb 6p": 0.005}, "conduction": {"O 2s": 0.125, "O 2p": 0.263, "Sn 5s": 0.56, "Pb 6s": 0.045, "Pb 6p": 0.006}}, "gap_eV": {"r²SCAN": 2.191, "HSE06": 2.878, "dielectric-dependent hybrid": 3.022, "that hybrid with spin–orbit coupling": 3.003}, "structure_before_relaxing_A": {"symbols": ["O", "O", "O", "O", "O", "O", "O", "O", "O", "O", "O", "O", "Sn", "Sn", "Sn", "Sn", "Pb", "Pb", "Pb", "Pb"], "cell": [[5.759, 0.0, 0.0], [0.0, 5.759, 0.0], [0.0, 0.0, 8.144]], "positions": [[1.295775, 1.583725, -0.203611], [4.175275, 1.295775, 0.203611], [1.583725, 4.463225, -0.203611], [4.463225, 4.175275, 0.203611], [0.287934, 0.0, 2.036], [2.591566, 2.8795, 2.036], [1.295775, 1.583725, 4.275611], [4.175275, 1.295775, 3.868389], [1.583725, 4.463225, 4.275611], [4.463225, 4.175275, 3.868389], [-0.287934, 0.0, 6.108], [3.167434, 2.8795, 6.108], [0.0, 0.0, 0.0], [2.8795, 2.8795, 0.0], [0.0, 0.0, 4.072], [2.8795, 2.8795, 4.072], [2.8795, 0.0, 2.036], [0.0, 2.8795, 2.036], [2.8795, 0.0, 6.108], [0.0, 2.8795, 6.108]]}, "structure_after_relaxing_A": {"symbols": ["O", "O", "O", "O", "O", "O", "O", "O", "O", "O", "O", "O", "Sn", "Sn", "Sn", "Sn", "Pb", "Pb", "Pb", "Pb"], "cell": [[5.759, 0.0, 0.0], [0.0, 5.759, 0.0], [0.0, 0.0, 8.124748]], "positions": [[1.300225, 1.57681, 7.831419], [4.179725, 1.30269, 0.293329], [1.579275, 4.45631, 7.831419], [4.458775, 4.18219, 0.293329], [0.369822, 0.029134, 2.031187], [2.509678, 2.908634, 2.031187], [1.300225, 1.57681, 4.355703], [4.179725, 1.30269, 3.769045], [1.579275, 4.45631, 4.355703], [4.458775, 4.18219, 3.769045], [5.389178, -0.029134, 6.093561], [3.249322, 2.850366, 6.093561], [0.0, -0.0, 0.0], [2.8795, 2.8795, 0.0], [0.0, -0.0, 4.062374], [2.8795, 2.8795, 4.062374], [2.92934, -0.06949, 2.031187], [-0.04984, 2.81001, 2.031187], [2.82966, 0.06949, 6.093561], [0.04984, 2.94899, 6.093561]]}}, {"material": "SrZrO₃", "is_an_ordered_model_of_an_alloy": false, "strains_along_the_cell_vectors_in_the_plane_percent": [-0.91, -0.91], "principal_strains_in_the_plane_percent": [-0.91, -0.91], "strain_along_the_growth_percent": 0.56, "mean_bonds_A": {"Zr–O": 2.094}, "mean_B_O_B_angles_degrees": {"in the plane": 154.9, "across the plane": 156.9}, "electronic_permittivity_r2scan": 4.25, "share_of_exact_exchange": 0.235, "orbitals_of_the_edges_r2scan": {"valence": {"O 2p": 0.978, "Sr 5s": 0.009}, "conduction": {"O 2p": 0.026, "Zr 4d": 0.974}}, "gap_eV": {"r²SCAN": 4.28, "HSE06": 5.298, "dielectric-dependent hybrid": 5.919, "that hybrid with spin–orbit coupling": 5.913}, "structure_before_relaxing_A": {"symbols": ["O", "O", "O", "O", "O", "O", "O", "O", "O", "O", "O", "O", "Zr", "Zr", "Zr", "Zr", "Sr", "Sr", "Sr", "Sr"], "cell": [[5.759, 0.0, 0.0], [0.0, 5.759, 0.0], [0.0, 0.0, 8.265306]], "positions": [[1.295775, 1.583725, -0.206618], [4.175275, 1.295775, 0.206618], [1.583725, 4.463225, -0.206618], [4.463225, 4.175275, 0.206618], [0.287971, 0.0, 2.066326], [2.591529, 2.8795, 2.066326], [1.295775, 1.583725, 4.339271], [4.175275, 1.295775, 3.926035], [1.583725, 4.463225, 4.339271], [4.463225, 4.175275, 3.926035], [-0.287971, 0.0, 6.198979], [3.167471, 2.8795, 6.198979], [0.0, 0.0, 0.0], [2.8795, 2.8795, 0.0], [0.0, 0.0, 4.132653], [2.8795, 2.8795, 4.132653], [2.8795, 0.0, 2.066326], [0.0, 2.8795, 2.066326], [2.8795, 0.0, 6.198979], [0.0, 2.8795, 6.198979]]}, "structure_after_relaxing_A": {"symbols": ["O", "O", "O", "O", "O", "O", "O", "O", "O", "O", "O", "O", "Zr", "Zr", "Zr", "Zr", "Sr", "Sr", "Sr", "Sr"], "cell": [[5.759, 0.0, 0.0], [0.0, 5.759, 0.0], [0.0, 0.0, 8.266003]], "positions": [[1.207843, 1.672289, 7.954002], [4.087343, 1.207211, 0.312002], [1.671657, 4.551789, 7.954002], [4.551157, 4.086711, 0.312002], [0.409697, 0.100112, 2.066501], [2.469803, 2.979612, 2.066501], [1.207843, 1.672289, 4.445003], [4.087343, 1.207211, 3.821], [1.671657, 4.551789, 4.445003], [4.551157, 4.086711, 3.821], [5.349303, -0.100112, 6.199502], [3.289197, 2.779388, 6.199502], [0.0, -0.0, 0.0], [2.8795, 2.8795, 0.0], [0.0, -0.0, 4.133002], [2.8795, 2.8795, 4.133002], [2.910778, -0.17037, 2.066501], [-0.031278, 2.70913, 2.066501], [2.848222, 0.17037, 6.199502], [0.031278, 3.04987, 6.199502]]}}], "superlattice": {"thicknesses_A": {"PbSnO₃": 22.3, "SrZrO₃": 26.9}, "atoms_held": [1, 3, 6, 8, 11, 14, 17, 20, 23, 26, 29, 31, 34, 36, 39, 42, 45, 48, 51, 53, 56, 59, 63, 66, 70, 73, 76, 79, 82, 85, 89, 92, 95, 98, 102, 105, 108, 111, 115, 118], "structure_before_relaxing_A": {"symbols": ["O", "O", "O", "O", "O", "O", "O", "O", "O", "O", "O", "O", "O", "O", "O", "O", "O", "O", "O", "O", "O", "O", "O", "O", "O", "O", "O", "O", "O", "O", "O", "O", "O", "Sn", "Sn", "Sn", "Sn", "Sn", "Sn", "Sn", "Sn", "Sn", "Sn", "Sn", "Pb", "Pb", "Pb", "Pb", "Pb", "Pb", "Pb", "Pb", "Pb", "Pb", "Pb", "O", "O", "O", "O", "O", "O", "O", "O", "O", "O", "O", "O", "O", "O", "O", "O", "O", "O", "O", "O", "O", "O", "O", "O", "O", "O", "O", "O", "O", "O", "O", "O", "O", "O", "O", "O", "O", "O", "O", "Zr", "Zr", "Zr", "Zr", "Zr", "Zr", "Zr", "Zr", "Zr", "Zr", "Zr", "Zr", "Zr", "Sr", "Sr", "Sr", "Sr", "Sr", "Sr", "Sr", "Sr", "Sr", "Sr", "Sr", "Sr", "Sr"], "cell": [[5.759, 0.0, 0.0], [0.0, 5.759, 0.0], [0.0, 0.0, 49.207567]], "positions": [[1.300225, 1.57681, 48.914238], [1.300225, 1.57681, 7.831419], [1.300225, 1.57681, 15.956167], [4.179725, 1.30269, 8.418077], [4.179725, 1.30269, 16.542825], [1.579275, 4.45631, 48.914238], [1.579275, 4.45631, 7.831419], [1.579275, 4.45631, 15.956167], [4.458775, 4.18219, 8.418077], [4.458775, 4.18219, 16.542825], [0.369822, 0.029134, 2.031187], [0.369822, 0.029134, 10.155935], [0.369822, 0.029134, 18.280683], [2.509678, 2.908634, 2.031187], [2.509678, 2.908634, 10.155935], [2.509678, 2.908634, 18.280683], [1.300225, 1.57681, 4.355703], [1.300225, 1.57681, 12.480451], [1.300225, 1.57681, 20.605199], [4.179725, 1.30269, 3.769045], [4.179725, 1.30269, 11.893793], [4.179725, 1.30269, 20.018541], [1.579275, 4.45631, 4.355703], [1.579275, 4.45631, 12.480451], [1.579275, 4.45631, 20.605199], [4.458775, 4.18219, 3.769045], [4.458775, 4.18219, 11.893793], [4.458775, 4.18219, 20.018541], [5.389178, 5.729866, 6.093561], [5.389178, 5.729866, 14.218309], [3.249322, 2.850366, 6.093561], [3.249322, 2.850366, 14.218309], [3.249322, 2.850366, 22.343057], [0.0, 0.0, 0.0], [0.0, 0.0, 8.124748], [0.0, 0.0, 16.249496], [2.8795, 2.8795, 8.124748], [2.8795, 2.8795, 16.249496], [0.0, 0.0, 4.062374], [0.0, 0.0, 12.187122], [0.0, 0.0, 20.31187], [2.8795, 2.8795, 4.062374], [2.8795, 2.8795, 12.187122], [2.8795, 2.8795, 20.31187], [2.92934, 5.68951, 2.031187], [2.92934, 5.68951, 10.155935], [2.92934, 5.68951, 18.280683], [5.70916, 2.81001, 2.031187], [5.70916, 2.81001, 10.155935], [5.70916, 2.81001, 18.280683], [2.82966, 0.06949, 6.093561], [2.82966, 0.06949, 14.218309], [0.04984, 2.94899, 6.093561], [0.04984, 2.94899, 14.218309], [0.04984, 2.94899, 22.343057], [1.207843, 1.672289, 24.097557], [1.207843, 1.672289, 32.36356], [1.207843, 1.672289, 40.629563], [4.087343, 1.207211, 24.72156], [4.087343, 1.207211, 32.987563], [4.087343, 1.207211, 41.253566], [4.087343, 1.207211, 0.312002], [1.671657, 4.551789, 24.097557], [1.671657, 4.551789, 32.36356], [1.671657, 4.551789, 40.629563], [4.551157, 4.086711, 24.72156], [4.551157, 4.086711, 32.987563], [4.551157, 4.086711, 41.253566], [4.551157, 4.086711, 0.312002], [0.409697, 0.100112, 26.476059], [0.409697, 0.100112, 34.742062], [0.409697, 0.100112, 43.008065], [2.469803, 2.979612, 26.476059], [2.469803, 2.979612, 34.742062], [2.469803, 2.979612, 43.008065], [1.207843, 1.672289, 28.854561], [1.207843, 1.672289, 37.120564], [1.207843, 1.672289, 45.386567], [4.087343, 1.207211, 28.230558], [4.087343, 1.207211, 36.496561], [4.087343, 1.207211, 44.762564], [1.671657, 4.551789, 28.854561], [1.671657, 4.551789, 37.120564], [1.671657, 4.551789, 45.386567], [4.551157, 4.086711, 28.230558], [4.551157, 4.086711, 36.496561], [4.551157, 4.086711, 44.762564], [5.349303, 5.658888, 22.343057], [5.349303, 5.658888, 30.60906], [5.349303, 5.658888, 38.875063], [5.349303, 5.658888, 47.141066], [3.289197, 2.779388, 30.60906], [3.289197, 2.779388, 38.875063], [3.289197, 2.779388, 47.141066], [0.0, 0.0, 24.409558], [0.0, 0.0, 32.675561], [0.0, 0.0, 40.941564], [2.8795, 2.8795, 24.409558], [2.8795, 2.8795, 32.675561], [2.8795, 2.8795, 40.941564], [2.8795, 2.8795, -0.0], [0.0, 0.0, 28.54256], [0.0, 0.0, 36.808563], [0.0, 0.0, 45.074566], [2.8795, 2.8795, 28.54256], [2.8795, 2.8795, 36.808563], [2.8795, 2.8795, 45.074566], [2.910778, 5.58863, 26.476059], [2.910778, 5.58863, 34.742062], [2.910778, 5.58863, 43.008065], [5.727722, 2.70913, 26.476059], [5.727722, 2.70913, 34.742062], [5.727722, 2.70913, 43.008065], [2.848222, 0.17037, 22.343057], [2.848222, 0.17037, 30.60906], [2.848222, 0.17037, 38.875063], [2.848222, 0.17037, 47.141066], [0.031278, 3.04987, 30.60906], [0.031278, 3.04987, 38.875063], [0.031278, 3.04987, 47.141066]]}, "structure_after_relaxing_A": {"symbols": ["O", "O", "O", "O", "O", "O", "O", "O", "O", "O", "O", "O", "O", "O", "O", "O", "O", "O", "O", "O", "O", "O", "O", "O", "O", "O", "O", "O", "O", "O", "O", "O", "O", "Sn", "Sn", "Sn", "Sn", "Sn", "Sn", "Sn", "Sn", "Sn", "Sn", "Sn", "Pb", "Pb", "Pb", "Pb", "Pb", "Pb", "Pb", "Pb", "Pb", "Pb", "Pb", "O", "O", "O", "O", "O", "O", "O", "O", "O", "O", "O", "O", "O", "O", "O", "O", "O", "O", "O", "O", "O", "O", "O", "O", "O", "O", "O", "O", "O", "O", "O", "O", "O", "O", "O", "O", "O", "O", "O", "Zr", "Zr", "Zr", "Zr", "Zr", "Zr", "Zr", "Zr", "Zr", "Zr", "Zr", "Zr", "Zr", "Sr", "Sr", "Sr", "Sr", "Sr", "Sr", "Sr", "Sr", "Sr", "Sr", "Sr", "Sr", "Sr"], "cell": [[5.759, 0.0, 0.0], [0.0, 5.759, 0.0], [0.0, 0.0, 49.207567]], "positions": [[1.272796, 1.576133, 48.8612], [1.300225, 1.57681, 7.831419], [1.297722, 1.578077, 15.956939], [4.179725, 1.30269, 8.418077], [4.178057, 1.299677, 16.54043], [1.587829, 4.480157, 48.858502], [1.579275, 4.45631, 7.831419], [1.579518, 4.455005, 15.956929], [4.458775, 4.18219, 8.418077], [4.469285, 4.17147, 16.539748], [0.377516, 0.015465, 2.022752], [0.369822, 0.029134, 10.155935], [0.366827, 0.029142, 18.282848], [2.55196, 2.851675, 2.051814], [2.509678, 2.908634, 10.155935], [2.504617, 2.88228, 18.279601], [1.290616, 1.585061, 4.358751], [1.300225, 1.57681, 12.480451], [1.291295, 1.581159, 20.632983], [4.16776, 1.283712, 3.770753], [4.179725, 1.30269, 11.893793], [4.135093, 1.257912, 20.050198], [1.598078, 4.474441, 4.349974], [1.579275, 4.45631, 12.480451], [1.611149, 4.485091, 20.614729], [4.491866, 4.155094, 3.77093], [4.458775, 4.18219, 11.893793], [4.474815, 4.160219, 20.021881], [5.389501, 5.722254, 6.09205], [5.389178, 5.729866, 14.218309], [3.252116, 2.854331, 6.094595], [3.249322, 2.850366, 14.218309], [3.22576, 2.805796, 22.332231], [0.004701, -0.000111, -0.037375], [0.0, 0.0, 8.124748], [-0.000199, -0.001337, 16.249379], [2.8795, 2.8795, 8.124748], [2.879909, 2.879512, 16.248602], [0.005378, 0.000636, 4.058072], [0.0, 0.0, 12.187122], [0.002715, -0.010198, 20.314543], [2.879018, 2.884792, 4.070268], [2.8795, 2.8795, 12.187122], [2.876373, 2.889998, 20.308825], [2.920665, 5.76109, 2.030986], [2.92934, 5.68951, 10.155935], [2.925858, 5.708628, 18.29144], [5.704845, 2.838606, 2.029316], [5.70916, 2.81001, 10.155935], [5.71045, 2.812332, 18.271218], [2.830777, 0.071507, 6.097856], [2.82966, 0.06949, 14.218309], [0.04753, 2.955104, 6.093917], [0.04984, 2.94899, 14.218309], [0.05019, 2.910054, 22.327894], [1.200716, 1.696527, 24.155024], [1.207843, 1.672289, 32.36356], [1.206151, 1.672465, 40.630083], [4.09518, 1.221766, 24.698908], [4.087343, 1.207211, 32.987563], [4.084035, 1.204126, 41.250741], [4.144237, 1.228927, 0.213105], [1.724487, 4.60904, 24.168314], [1.671657, 4.551789, 32.36356], [1.672186, 4.552856, 40.629813], [4.541643, 4.113717, 24.757864], [4.551157, 4.086711, 32.987563], [4.553116, 4.083434, 41.251024], [4.533049, 4.123317, 0.202965], [0.398037, 0.108691, 26.475332], [0.409697, 0.100112, 34.742062], [0.401377, 0.099506, 43.00898], [2.48032, 2.967994, 26.477026], [2.469803, 2.979612, 34.742062], [2.472856, 2.979066, 43.002677], [1.209602, 1.674203, 28.854306], [1.207843, 1.672289, 37.120564], [1.194668, 1.684129, 45.364837], [4.087798, 1.207951, 28.238471], [4.087343, 1.207211, 36.496561], [4.077331, 1.199471, 44.771988], [1.674219, 4.554601, 28.848487], [1.671657, 4.551789, 37.120564], [1.681745, 4.56249, 45.362864], [4.556117, 4.085316, 28.235307], [4.551157, 4.086711, 36.496561], [4.555757, 4.079257, 44.774381], [5.393873, 5.757987, 22.332868], [5.35082, 5.6593, 30.609349], [5.349303, 5.658888, 38.875063], [5.369076, 5.673403, 47.137381], [3.289252, 2.781804, 30.609975], [3.289197, 2.779388, 38.875063], [3.260776, 2.789822, 47.133223], [0.006681, -0.020035, 24.413803], [0.0, 0.0, 32.675561], [-0.001867, -0.000486, 40.941255], [2.884791, 2.889855, 24.422622], [2.8795, 2.8795, 32.675561], [2.879974, 2.879186, 40.938357], [2.86557, 2.891398, -0.029732], [-0.00047, 0.00208, 28.543839], [0.0, 0.0, 36.808563], [0.001045, -0.003884, 45.075309], [2.883644, 2.883178, 28.545623], [2.8795, 2.8795, 36.808563], [2.872319, 2.875438, 45.063704], [2.909589, 5.603219, 26.46885], [2.910778, 5.58863, 34.742062], [2.90659, 5.587845, 43.008822], [5.734626, 2.705902, 26.478703], [5.727722, 2.70913, 34.742062], [5.727903, 2.707528, 43.010226], [2.859614, 0.146004, 22.32934], [2.848196, 0.171549, 30.607763], [2.848222, 0.17037, 38.875063], [2.850201, 0.153291, 47.139183], [0.032214, 3.050261, 30.608581], [0.031278, 3.04987, 38.875063], [0.014807, 3.028574, 47.14567]]}}, "run_times": ["r²SCAN relaxation of a strained layer in the DFT code, 4 runs (20 atoms): 47 to 63 s each on 16 vCPUs (AMD EPYC, Intel Xeon).", "r²SCAN bands and permittivity of a strained layer in the DFT code, 2 runs (20 atoms): 135 to 194 s each on 16 vCPUs (AMD EPYC, Intel Xeon).", "r²SCAN, HSE06, dielectric-dependent hybrid and spin–orbit levels of a strained layer in the DFT code, 2 runs (20 atoms): 162 to 270 s each on 16 vCPUs (AMD EPYC, Intel Xeon).", "r²SCAN relaxation of the superlattice (120 atoms): 300 s on 16 vCPUs (Intel Xeon)."]}